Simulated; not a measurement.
{"formula": "NpCl5", "space_group": "I4/m", "property": "relaxed structure and formation energy", "method": {"name": "r²SCAN+rVV10", "program": "dft", "known_error": "On compounds of Pa to Cm in our tests, with or without rVV10, it missed over 50 measured formation enthalpies by 0.07 to 0.08 eV per atom and 147 volumes by 2.2% on average."}, "notes": ["A learned potential took the relaxation's first steps, and DFT finished it. No distortion of lower symmetry was looked for, except any that an order of spins or orbitals brings, so the crystal may be unstable against one.", "The values with spin–orbit coupling rest on a further run, with no atom moved and the spins started along c. All the others leave it out. With Pa to Cm we haven't tested the coupling's effect on the formation energy against measurement, and it can differ much between functionals and between programs.", "The hull is built from a list of measured and predicted phases of these elements, in the same method. Most of those were relaxed by a learned potential and then loosely by DFT, which in a few left the potential's cell as it was.", "In our tests the cohesive energies of Th to Cm missed by up to 1 eV per atom.", "A label such as Cl1 counts that element's sites, in the structure's order.", "The formation energy is relative to α-Np and Cl₂ molecules.", "A partly filled 5f shell has several states in r²SCAN, and a calculation can end in one that is up to 0.1 eV per atom above the lowest, with another gap and another ranking of the magnetic orders.", "The moments on neptunium are the spins alone, without the orbital moment, which opposes the spin and is usually as large or larger. The real moments on neptunium, and their order, may be quite different, or they may vanish.", "Neptunium has no stable isotope, so this crystal is radioactive.", "Its gap is called direct or indirect in the zone of the magnetic cell, which is twice as large as the crystal's primitive cell and folds its bands. r²SCAN puts the filled 5f levels of neptunium too high and the empty ones too low, so the real gap may be much wider than r²SCAN's, as it was by 1.5 to 2 eV in our tests of three dioxides.", "r²SCAN+rVV10 can choose the wrong magnetic order, or give one to a crystal that really has none."], "caution": "Some of these results are doubtful; see the notes after them.", "values": {"formation_energy_eV_per_atom": -1.83, "energy_above_hull_meV_per_atom": 36, "cohesive_energy_eV_per_atom": 3.74, "band_gap_eV": 1.25, "gap_is_direct": false, "least_direct_gap_eV": 1.27, "density_g_per_cm3": 3.97, "volume_Å3_per_atom": 28.86, "magnetic_order": "antiferromagnetic", "kind_of_order_is_decided_in_this_method": true, "net_moment_μB_per_formula_unit": 0.0, "formation_energy_with_spin_orbit_eV_per_atom": -1.848, "band_gap_with_spin_orbit_eV": 1.23, "dimensions_of_bonding": 1, "is_polar": false, "nearest_neighbours_Å": {"Np–Cl": 2.46}, "neighbours": {"Np": "6 Cl (4 at 2.46 and 2 at 2.68 Å) [NpCl₆ octahedron]", "Cl1": "2 Np at 2.68 Å (180° apart)", "Cl2": "1 Np at 2.46 Å"}, "lowest_mixture_of_other_formulas": [{"formula": "NpCl6", "space_group": "P-3m1", "share_of_atoms": 0.583, "formation_energy_eV_per_atom": -1.637, "structure_is_by_analogy": true}, {"formula": "NpCl4", "space_group": "I4_1/a", "share_of_atoms": 0.417, "formation_energy_eV_per_atom": -2.186, "structure_is_by_analogy": true}], "energy_above_that_mixture_meV_per_atom": 36}, "structure": {"cell": {"a": 8.041, "c": 5.356}, "sites": [["Np", "2a", 0, 0, 0], ["Cl", "2b", 0, 0, 0.5], ["Cl", "8h", 0.0845, 0.2935, 0]], "relaxed_in": "r²SCAN+rVV10", "before_relaxation": {"source": "a calculated one from the Alexandria database", "space_group": "I4/m", "cell": {"a": 9.235, "c": 5.337}, "sites": [["Np", "2a", 0, 0, 0], ["Cl", "2b", 0, 0, 0.5], ["Cl", "8h", 0.0622, 0.2597, 0]]}}, "notes_on_the_results": {"notes": ["Through its 6 Cl, Np shares corners with 2 Np (Np–Cl–Np 180°).", "The strongest bonds, judged by their lengths, form chains, and the shortest contact between those is Cl–Cl at 3.59 Å.", "The NpCl₄ in the mixture lies 5 meV per atom below a measured form, which is in space group I4_1/amd (COD 4031207).", "Another structure of this formula, one built by analogy with a form of UCl₅, in space group P-1, lies 3 meV per atom above the crystal, which counts as a tie, and has nearly the same volume.", "In its magnetic order, a distortion strains the crystal by up to 0.2%, which is averaged out in the structure that is given."]}, "run_times": {"relaxation_and_ground_state": ["The learned potential PET-OMat, first guess at the structure, which DFT may not use (6 atoms): 7 s on 4 vCPUs (AMD EPYC).", "r²SCAN+rVV10 single point, 9 runs: from 13 s (6 atoms, 108 k-points, light settings) to 57 s (6 atoms, 256 k-points, spin-polarised) on 4 vCPUs (Intel Xeon), summing to 5.3 min.", "r²SCAN+rVV10 single point, 5 runs (12 atoms, spin-polarised, light settings): from 8 s to 45 s (both of those: 80 k-points) on 16 vCPUs, summing to 2.5 min.", "r²SCAN+rVV10 relaxation, 4 runs (spin-polarised): from 11 s (6 atoms, 108 k-points, 2 steps) to 3.5 min (12 atoms, 36 k-points, 8 steps) on 16 vCPUs, summing to 5.0 min.", "r²SCAN+rVV10 relaxation (12 atoms, 120 k-points, spin-polarised, 2 steps): 4.5 min on 32 vCPUs (Intel Xeon).", "r²SCAN+rVV10 relaxation, with its SCF unconverged, 2 runs (12 atoms, spin-polarised): 54 s (36 k-points) and 75 s (120 k-points) on 16 vCPUs (AMD EPYC).", "r²SCAN+rVV10 single point with band energies, 3 runs (12 atoms, spin-polarised): from 2.1 min (24 k-points, bands at 12 k-points) to 6.3 min (120 k-points, bands at 38 k-points) on 16 vCPUs (Intel Xeon), summing to 13 min.", "r²SCAN+rVV10+SOC single point with band energies (12 atoms, 24 k-points, bands at 12 k-points): 2.6 min on 16 vCPUs (Intel Xeon).", "Together these used 9.5 vCPU-hours."]}}